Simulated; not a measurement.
{"formula": "Na3TiF6", "space_group": "P2_1/c", "property": "a calculation that gave no result", "of": {"calculation": "magnetocrystalline anisotropy", "settings": {"functional": "r2SCAN", "self-consistent": false}}, "method": {"name": "magnetocrystalline anisotropy, for the crystal as relaxed in r²SCAN+U (U = 1.4 eV on Ti)", "program": "dft"}, "notes": ["The remaining notes are on the crystal's structure and ground state.", "In our tests on five chlorides and bromides, the gap in r²SCAN with a U was up to 1.5 eV too narrow. We have tested no fluoride, whose gap may be several eV too narrow.", "r²SCAN+U can choose the wrong magnetic order, or give one to a crystal that really has none.", "A U can give moments to a compound with one d electron that really has none, as it does the metal SrVO₃, and VO₂, whose ions really pair."], "caution": "The crystal's structure or ground state is in some doubt; see the notes after the results.", "structure": {"cell": {"a": 5.527, "b": 5.71, "c": 9.615, "beta": 123.78}, "sites": [["Na", "2a", 0, 0, 0], ["Na", "4e", 0.2265, 0.0605, 0.7417], ["Ti", "2d", 0.5, 0, 0.5], ["F", "4e", 0.1471, 0.1768, 0.443], ["F", "4e", 0.2563, 0.7202, 0.4246], ["F", "4e", 0.3923, 0.0635, 0.2668]], "relaxed_in": "r²SCAN+U (U = 1.4 eV on Ti)", "starting_structure": "a calculated one from the Materials Project"}, "ground_state": {"method": "r²SCAN+U", "program": "dft", "energy_above_hull_meV_per_atom": 0, "magnetic_order": "ferromagnetic", "kind_of_order_is_decided_in_this_method": false}, "notes_on_the_results": {"notes": ["The anisotropy is not settled, since second variation couldn't be solved, and self-consistent runs alone aren't made for an order of so low a symmetry. The finest k-mesh has 60 points, with a smearing of 0.05 eV.", "The remaining notes are on the crystal's structure and ground state.", "The magnetic order is undecided, since the lowest states are too close to rank with confidence."]}, "run_times": {"this_calculation": ["r²SCAN single point with force-theorem magnetic anisotropy, stopped by an error (20 atoms, 32 k-points, spin-polarised): 21 s on 16 vCPUs (AMD EPYC).", "r²SCAN single point (20 atoms, 32 k-points, spin-polarised): 68 s on 4 vCPUs (Intel Xeon).", "r²SCAN single point (20 atoms, 60 k-points, spin-polarised): 17 s on 16 vCPUs (Intel Xeon).", "pymatgen, Ewald sums of magnetic dipoles: 1 s on 4 vCPUs (Intel Xeon).", "Together these used 15 vCPU-minutes."]}}